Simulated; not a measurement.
{"step": "Al(CH3)* + H* → Al* + CH4*", "face": "Pt(111)", "about": "Part of a network of reactions for the thermal atomic layer deposition of Pt on itself. The slab was cut from the crystal at rev-vdW-DF2's lattice (a = 3.954 Å), and is 6.8 Å thick, with its lowest 50% of atoms held. In rev-vdW-DF2's tests of this slab with Cl, CO and an adatom, a finer k-mesh than the energies' moved an energy of adsorption by up to 0.02 eV (1.5%), a wider cell (where the site was the same) by 0.03 eV (1.7%), and more held layers by 0.04 eV (2.7%), where the percentages are of those energies' mean size.", "method": "Plane-wave PAW DFT in our DFT code. rev-vdW-DF2 made the structures and vibrations, from starts that learned potentials proposed, and r²SCAN+rVV10, optB88-vdW and RPBE are single points on those structures. optB88-vdW is close kin to rev-vdW-DF2, so their agreement shows little, and RPBE has no dispersion, so it binds large fragments too weakly. A star marks what is adsorbed. Each fragment is alone in its cell on a clean face, where a film that grows is crowded and rough. Energies are electronic, with no zero-point energy unless they say so. The slab is Pt76, with its lowest 38 atoms held, in a cell of 1.29 nm² by 25 Å, with a dipole correction. Its k-mesh is 2×2 shifted for structures and 3×3 shifted for energies, which are extrapolated from a Gaussian smearing of 0.2 eV. Each energy had a search for lower electronic states. rev-vdW-DF2's also tested for a magnet, and the other methods have spin only where it found one. Wavenumbers are with the slab held still, so by the reduced mass the stretch of a bond to one of its atoms is too low, by up to about half where that atom is much the lighter. Reactants and products are each at their lowest found, and apart, from runs that aren't among those timed here. Atoms count as bonded within 1.22 times the sum of their covalent radii plus 0.1 Å, and hollows of different stacking aren't told apart.", "search": "The learned potential PET-MAD began 18 scans and 40 guesses with the bonds half made, and refined the lowest, which it also tried at 24 other places. Another learned potential climbed from 32 copies of the lowest tops. DFT tried 2 of the lowest paths, and a lower one may exist. Moves between sites and conformers are taken to be faster than the step. One calculator jumped between all these structures, which is the likely cause of any warning on its trajectory's energy.", "known_errors": ["Against 15 barriers of small molecules on Ru, Rh, Ir and NiAl, derived from measurements (three are those of functionals that match molecular beams, one of them RPBE), the mean absolute error was 0.41 eV (46% of the mean size) in rev-vdW-DF2, 0.50 (55%) in r²SCAN+rVV10, 0.35 (39%) in optB88-vdW and 0.16 (18%) in RPBE. On average rev-vdW-DF2 put the 7 from the gas 0.56 eV (77%) too low, the 5 splittings on the surface 0.29 eV (31%) too low and the 3 recombinations 0.28 eV (22%) too high. In rev-vdW-DF2, 29 differences between them of over 0.2 eV (0.87 on average) were 58% off, and 86% had the right sign. So rev-vdW-DF2 missed our pass mark (0.2 eV and 25%, with differences under 50% off and 85% right in sign). RPBE met it. Trends between faces are barely tested. No measured case had a halogen, a precursor or a large ligand, or was on Mo or a silicide.", "In all 26 whole reactions that were checked against tabulated enthalpies (of metal halides, carbonyls and RuO₄), all four methods put the way from the gaseous precursor to the film too far uphill, by a mean 1.6 to 1.9 eV a molecule (47% to 57% of the mean size). Their spread doesn't show this error, and how it's shared among the steps is unknown.", "A random 162 steps were searched again on PET-MAD alone, about three times as hard and from another seed. In rev-vdW-DF2 its top was over 0.1 eV lower (about 14% of a typical barrier) in 24, and that much higher in 11. Only 10 of the lower ones were converged saddles that lead to the products, and those were at most 0.5 eV lower.", "As a test of the program alone, VASP made r²SCAN+rVV10 single points on the same structures for 1099 steps of smaller fragments without spin. Its barriers differed from our DFT code's by a mean 0.004 eV (0.6% of their mean size), and by at most 0.03."], "outcome": "The top is a saddle that was converged on DFT's forces, with a negative curvature along its mode. DFT relaxations from its two sides gave the structures before and after it. Those could stop at 0.05 eV/Å, so either may be a shelf and no true minimum.", "top_above_the_reactants_eV": {"rev-vdW-DF2": 1.47, "r²SCAN+rVV10": 1.55, "optB88-vdW": 1.5, "RPBE": 1.58, "range": "0.11 eV, 7% of their mean size (0.08 eV without RPBE)"}, "reaction_energy_eV": {"rev-vdW-DF2": 0.68, "r²SCAN+rVV10": 0.86, "optB88-vdW": 0.61, "RPBE": 0.7, "range": "0.25 eV, 35% of their mean size (0.25 eV without RPBE)", "signs": "agree"}, "rates": {"about": "By transition-state theory, at kT/h over the highest in free energy of the top and the two sides, with no tunnelling, diffusion or count of equivalent paths. Where two fragments meet, a constant is per site, and is to be multiplied by both coverages. The adsorbate's atoms vibrate harmonically on a rigid slab, with imaginary modes and those under 50 cm⁻¹ raised to that, which understates the entropy of what is loosely bound.", "°C": [200, 300, 400], "forward": {"rev-vdW-DF2_zero_point_change_to_the_top_eV": 0.01, "rev-vdW-DF2_prefactor_over_the_top_at_300_°C_per_s": "1.8e+12", "log10_rate_constant_per_s": {"rev-vdW-DF2": [-3.5, -0.8, 1.2], "r²SCAN+rVV10": [-4.3, -1.4, 0.6], "optB88-vdW": [-3.8, -1.0, 1.0], "RPBE": [-4.7, -1.7, 0.4], "range": [1.2, 0.9, 0.8], "range_without_RPBE": [0.8, 0.6, 0.6]}}, "backward": {"rev-vdW-DF2_zero_point_change_to_the_top_eV": -0.12, "rev-vdW-DF2_prefactor_over_the_top_at_300_°C_per_s": "4.2e+10", "log10_rate_constant_per_s": {"rev-vdW-DF2": [3.5, 4.7, 5.5], "r²SCAN+rVV10": [4.6, 5.6, 6.4], "optB88-vdW": [2.5, 3.9, 4.9], "RPBE": [2.6, 4.0, 5.0], "range": [2.1, 1.7, 1.5], "range_without_RPBE": [2.1, 1.7, 1.5]}}}, "in_rev-vdW-DF2": {"apart": {"Al(CH3)*": "Al to 3 Pt", "H*": "H to 3 Pt", "Al*": "Al to 3 Pt", "CH4*": "no bond to the slab"}, "along_the_path": {"before": {"eV_against_the_top_on_the_structures_mesh": -1.37, "parting_Al1–C2_Å": 1.95, "forming_C2–H6_Å": 3.26, "bonded": "Al to 3 Pt; H to 1 Pt"}, "top": {"eV_against_the_top_on_the_structures_mesh": 0.0, "parting_Al1–C2_Å": 2.12, "forming_C2–H6_Å": 1.44, "bonded": "Al to 3 Pt; H to 1 Pt"}, "after": {"eV_against_the_top_on_the_structures_mesh": -0.76, "parting_Al1–C2_Å": 3.04, "forming_C2–H6_Å": 1.1, "bonded": "Al to 3 Pt"}}, "at_the_top": {"bonds_to_the_slab_Å": {"Al1–Pt(s)": [2.37, 2.37, 2.47], "H6–Pt(s)": [1.89]}, "own_bonds_Å": {"Al1–C2": 2.12, "C2–H3": 1.1, "C2–H4": 1.1, "C2–H5": 1.1, "Al1–H6": 1.8}, "bader_charge_e": 1.71, "bader_charges_e": {"Al1": 1.98, "C2": -0.55, "H3": 0.1, "H4": 0.05, "H5": 0.06, "H6": 0.08}, "work_function_eV": {"clean": 5.95, "with_it": 4.91}, "d_band_centre_of_the_bonded_atoms_when_clean_eV": -2.18, "largest_move_of_a_slab_atom_Å": 0.15, "wavenumbers_cm-1": "1167i 75 126 140 212 239 302 416 493 765 982 1130 1313 1389 1517 2910 2989 3020", "structure_Å": "Al1 0.00 0.00 1.74; C2 0.55 1.26 3.36; H3 0.90 2.29 3.51; H4 -0.42 1.19 3.87; H5 1.32 0.60 3.80; H6 0.70 1.65 1.98; Pt(s) -1.67 -0.08 0.06; Pt(s) 1.08 -1.27 0.06; Pt(s) 0.73 1.70 0.10"}}, "run_times": ["a search for a fragment's poses with the learned potential PET-MAD (81 atoms): 327 s on 16 vCPUs (Intel Xeon).", "a search for a step's saddles with the learned potential PET-MAD (82 atoms): 2,945 s on 16 vCPUs (Intel Xeon).", "rev-vdW-DF2 search for a saddle and its ends in our DFT code, with the learned potential PET-MAD choosing the steps (82 atoms): 973 s on 16 vCPUs (AMD EPYC).", "rev-vdW-DF2 relaxation of a slab in our DFT code (76 atoms): 85 s on 16 vCPUs (Intel Xeon).", "rev-vdW-DF2 single point on a slab in our DFT code, with a search for lower electronic states, 3 runs (76 to 82 atoms): 26 to 877 s each on 16 vCPUs (AMD EPYC, Intel Xeon).", "r²SCAN+rVV10 single point on a slab in our DFT code, with a search for lower electronic states, 2 runs (76 to 82 atoms): 201 to 465 s each on 16 vCPUs (AMD EPYC, Intel Xeon).", "optB88-vdW single point on a slab in our DFT code, with a search for lower electronic states, 2 runs (76 to 82 atoms): 106 to 122 s each on 16 vCPUs (AMD EPYC).", "RPBE single point on a slab in our DFT code, with a search for lower electronic states, 2 runs (76 to 82 atoms): 70 to 88 s each on 16 vCPUs (Intel Xeon).", "searches for saddles and their ends with a learned potential, and not DFT (82 atoms): 21 s on one shared H100.", "rev-vdW-DF2 force constants of an adsorbate by finite differences in our DFT code (82 atoms): 890 s on 16 vCPUs (AMD EPYC)."]}